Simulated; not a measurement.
{"step": "N–H → bare N + H in a nearby bond, in a cell of charge +1", "site": "a dangling bond on N, backed by two Si", "place": "0.3 Å into the amorphous SiO₂ from interface 2, Si(110) under nitrided SiO₂", "stack": "nitrided SiO₂ on Si(110)", "series": ["H that leaves one passivated site, to end in a nearby bond (at H131, a dangling bond on N, backed by two Si) in a stack of nitrided SiO₂ on Si(110), by the charge", "X–H → bare X + H in a nearby bond, in a cell of charge +1 (X is the site's own atom), at the dangling bond that H131 leaves in a stack of nitrided SiO₂ on Si(110), and in stacks of the same bonding, by the channel's share of Ge"], "model": "The clean cell has 235 atoms and is 10.9 × 11.5 Å in the plane. It repeats 19 Å of Si and 13 Å of amorphous SiO₂, with no vacuum. In the plane the Si has r²SCAN's lattice constant (a = 5.444 Å). The film is one small, fully bonded network of about 2.3 g/cm³, which stands in for the glass. It has five N atoms near interface 1 and three near interface 2, but its band edges and permittivity are taken as the pure oxide's. The channel's atoms with one, two and three bonds to O or N number 11, 0 and 0 at interface 1, and 10, 0 and 1 at interface 2. The cell is one of 48 networks that were annealed by switching bonds under a model of springs, with four H atoms on chosen sorts of site. The learned potential PET-MAD relaxed the lowest, and r²SCAN chose among eight for a low energy, a clean gap, a small field in the channel and a usual density. The cell was aged until 47 anneals and pushes with PET-MAD proposed nothing that r²SCAN put 0.01 eV lower. r²SCAN then relaxed its atoms and its period. A real interface has many local structures, and this is only one.", "method": "Plane-wave PAW DFT in our DFT code, with waves that fade out about a cutoff of 510 eV and end at 561, the one k-point (¼, ¼, ¼) and 0.01 eV of Gaussian smearing. A model of springs sketched routes for this step, with its possible partners and the sides from which they meet. A learned potential followed those, and proposed 3 routes. The meta-GGA r²SCAN took a single point at each one's top, and relaxed the ends of each, with all atoms free in a fixed lattice. It ran a climbing-image nudged elastic band of five inner images on 3 of them, and the one with about the lowest top is given, with a preference for the named bonds and for low ends. The values in the screened hybrid HSE06 and the double range-separated hybrid HISS are single points on r²SCAN's structures. A charge's periodic images are removed by this study's own solution of Komsa and Pasquarello's model for layered dielectrics. A band edge is the bulk's in the same functional, lined up by the potential in its layer. Every functional's start, top and end were solved with a search for lower electronic states. This is one step at one site of one model, and another mechanism can be lower. The energies have no vibrations, tunnelling or temperature.", "known_errors": "Against 10 measured activation energies of H₂'s reaction with dangling bonds and of the H's loss, with zero-point terms, HSE06 was 0.35 eV off on average (16% of their size). That missed our marks, but beat predicting no change between like cases. The others' mean misses were: HISS 0.36 eV (17%), r²SCAN 0.39 eV (18%). At the Si and Ge of a channel, its barriers counted from H₂ in the gas were on average 0.33 eV too low (21%), and its energies to free an H atom 0.48 eV too high (18%). Some of the measured barriers count from H₂ dissolved in the oxide, which could move that first error by 0.1 eV (6%) either way. Those are all in Si, SiGe, SiC or SiO₂, and no other material's, passivant's or step's energy was checked. In 162 cases drawn at random, a wider search from another seed found a top over 0.1 eV lower in r²SCAN for 11, by up to 1.05 eV (65% of its barrier). In 124 cases, VASP's r²SCAN barrier on the same structures differed by 0.01 eV on average (0.9%).", "notes": ["The hybrids' values are single points on r²SCAN's path.", "In HSE06, HISS and r²SCAN throughout the step a carrier stays in the stack's own bands, or on atoms further from the site, so the reacting atoms have another charge than the cell's, and the energies have no correction."], "conventions": "The reaction energy is the end's less the start's. Each is this route's own local minimum, with the reactants or the products side by side, and their lowest form can lie well under it. Atoms keep their numbers in the clean stack, but for added ones and the site's own H, which follow those, and z runs across the layers. Each near atom is given in one periodic image, so a bond may cross the cell's edge. An IAO charge is an atom's charge in our DFT code's intrinsic atomic orbitals. This thin cell's gap is wider than the bulk's, so it can hold a carrier on atoms that it would leave in a thick layer.", "bonds_in_r²SCAN": {"broken": ["Si1–Si3", "N130–H236"], "formed": ["Si1–H236", "Si3–H236"]}, "barrier_eV": {"HSE06": 3.22, "HISS": 3.48, "r²SCAN": 3.03}, "reverse_barrier_eV": {"HSE06": 1.01, "HISS": 1.18, "r²SCAN": 0.98}, "reaction_energy_eV": {"HSE06": 2.21, "HISS": 2.3, "r²SCAN": 2.05}, "agreement_of_the_functionals": {"spread_of_the_barrier": "0.45 eV, or 14% of HSE06's barrier", "all_give_the_reaction_energy_one_sign": true}, "paths": {"r²SCAN": {"distance_along_it_angstrom": [0.0, 1.22, 2.45, 3.69, 4.48, 5.38, 6.38], "uncorrected_energy_eV": [0.0, 0.22, 0.99, 1.93, 3.03, 2.28, 2.05], "lengths_angstrom": {"Si1–Si3": [2.35, 2.34, 2.37, 2.4, 2.65, 3.11, 2.97], "Si1–H236": [3.98, 3.3, 2.45, 2.07, 1.66, 1.53, 1.58], "Si3–H236": [2.36, 2.29, 2.12, 1.9, 1.63, 1.61, 1.64], "N130–H236": [1.02, 1.02, 1.03, 1.03, 1.59, 2.36, 2.63]}}}, "hydrogen's_vibrations_in_r²SCAN": {"moving_atoms_with_all_others_held": ["H236"], "harmonic_modes_per_cm": {"start": [514, 1184, 3317], "top": ["583i", 672, 1545], "end": [565, 1022, 1905]}, "zero_point_energy_to_add_eV": {"barrier": {"H": -0.173, "D": -0.123}, "reverse_barrier": {"H": -0.079, "D": -0.056}, "reaction_energy": {"H": -0.094, "D": -0.067}}}, "rates": {"about": "Estimates as (kT/h) exp(−barrier/kT), with any zero-point term above, and with no entropy or tunnelling. They are for atoms that already lie as at that end, so the supply of a reactant isn't in them. A barrier under 0.15 eV has none, nor has a path with no top between its ends, or an end that is held or that lies over a dip. The isotope ratio is from the harmonic partition functions of the modes above. An error of 0.1 eV is a factor of 18 at 125 °C, and of 6 at 400 °C.", "forward at 125 °C": {"log10_per_second": {"HSE06": -25.7, "HISS": -28.9, "r²SCAN": -23.2}, "spread_in_decades": 5.7, "rate_over_that_with_D_for_every_moving_H": 4.7}, "forward at 400 °C": {"log10_per_second": {"HSE06": -9.7, "HISS": -11.6, "r²SCAN": -8.2}, "spread_in_decades": 3.4, "rate_over_that_with_D_for_every_moving_H": 2.6}, "reverse at 125 °C": {"log10_per_second": {"HSE06": 1.1, "HISS": -1.0, "r²SCAN": 1.5}, "spread_in_decades": 2.5, "rate_over_that_with_D_for_every_moving_H": 2.1}, "reverse at 400 °C": {"log10_per_second": {"HSE06": 6.2, "HISS": 4.9, "r²SCAN": 6.4}, "spread_in_decades": 1.5, "rate_over_that_with_D_for_every_moving_H": 1.7}}, "electrons_in_HSE06": {"gap of Si, eV": 1.13, "start": {"iao_charges": {"H236": 0.33, "N130": -1.04, "Si1": 0.51, "Si3": 0.41}, "hirshfeld_spins": {"Si111": 0.01, "Si110": 0.01, "Si114": 0.01, "Si116": 0.01}}, "top": {"iao_charges": {"H236": 0.11, "N130": -1.14, "Si1": 0.52, "Si3": 0.63}, "hirshfeld_spins": {"Si111": 0.02, "N130": 0.02, "Si110": 0.02, "Si114": 0.01}}, "end": {"iao_charges": {"H236": -0.17, "N130": -1.16, "Si1": 0.75, "Si3": 0.71}, "hirshfeld_spins": {"Si111": 0.02, "Si110": 0.02, "Si114": 0.01, "Si116": 0.01}}}, "ends_in_r²SCAN": {"start": [{"atom": "H236", "bonds_angstrom": {"N130": 1.017}}, {"atom": "N130", "bonds_angstrom": {"H236": 1.017, "Si160": 1.689, "Si3": 1.709}, "bond_angles_degrees": [109.7, 117.3, 132.5]}, {"atom": "Si1", "bonds_angstrom": {"O199": 1.639, "Si23": 2.297, "Si7": 2.338, "Si3": 2.348}, "bond_angles_degrees": [97.3, 106.5, 107.6, 109.7, 111.9, 123.2]}, {"atom": "Si3", "bonds_angstrom": {"N130": 1.709, "Si1": 2.348, "Si4": 2.365, "Si14": 2.367}, "bond_angles_degrees": [101.2, 105.7, 105.8, 111.3, 112.5, 119.6]}], "end": [{"atom": "H236", "bonds_angstrom": {"Si1": 1.577, "Si3": 1.636}, "bond_angles_degrees": [135.2]}, {"atom": "N130", "bonds_angstrom": {"Si3": 1.592, "Si160": 1.616}, "bond_angles_degrees": [158.3]}, {"atom": "Si1", "bonds_angstrom": {"H236": 1.577, "O199": 1.612, "Si23": 2.299, "Si7": 2.328}, "bond_angles_degrees": [83.8, 101.0, 102.7, 116.0, 121.4, 129.6]}, {"atom": "Si3", "bonds_angstrom": {"N130": 1.592, "H236": 1.636, "Si14": 2.325, "Si4": 2.353}, "bond_angles_degrees": [90.7, 103.3, 103.6, 109.2, 112.5, 133.4]}]}, "near_atoms_in_r²SCAN_angstrom": {"start": {"H236": [0.91, -1.91, -1.66], "N130": [0.83, -1.16, -0.98], "Si3": [-0.19, -1.42, 0.36], "Si1": [-1.45, 0.55, 0.38], "Si160": [1.63, 0.22, -1.56], "Si7": [0.01, 2.33, -0.02], "N129": [0.84, 1.76, -1.48], "O199": [-2.31, 0.67, -1.01], "Si14": [1.25, -1.54, 2.24], "Si24": [2.57, 0.42, 2.28], "O224": [3.08, 0.47, -0.91], "O180": [1.83, -0.19, -3.11], "Si23": [-2.82, 0.44, 2.22], "Si4": [-1.29, -3.51, 0.27], "Si2": [3.97, 0.39, 0.46], "Si158": [-3.58, 0.97, -1.95], "Si31": [-1.39, 0.42, 4.08], "O232": [1.14, -3.38, -2.84], "O170": [-2.38, -3.78, -0.95], "Si16": [-4.1, -1.53, 1.99], "Si13": [-2.69, -3.45, 2.17], "O221": [-1.21, -2.73, -3.87], "O194": [3.16, -3.55, -1.21], "Si156": [3.04, -0.6, -4.09], "Si21": [-4.07, 2.41, 2.11], "Si146": [2.18, -4.43, -2.14], "Si149": [0.07, -3.69, -4.03], "O187": [1.31, -5.38, -1.14], "O195": [2.93, -2.09, -4.67]}, "top, those over 0.1 Å from the start": {"H236": [0.0, 0.0, 0.0], "N130": [1.12, -0.94, -0.62], "Si3": [-0.02, -1.58, 0.4], "Si160": [1.74, 0.27, -1.52], "Si14": [1.28, -1.58, 2.35], "O224": [3.24, 0.68, -1.03]}, "end, those over 0.1 Å from the start": {"H236": [-1.2, -0.76, 0.65], "N130": [1.06, -0.97, -0.69], "Si3": [0.11, -1.7, 0.36], "Si1": [-1.57, 0.75, 0.39], "Si14": [1.32, -1.6, 2.34], "O224": [3.22, 0.64, -1.03], "Si4": [-1.26, -3.61, 0.24]}}, "other_routes_in_r²SCAN": ["Its top lies 0.06 eV over the given one's.", "Its top lies 0.06 eV over the given one's."], "run_times": ["r²SCAN relaxation in our DFT code (235 atoms): 43 s on 16 vCPUs (AMD EPYC).", "r²SCAN single point with a search for lower states in our DFT code, 4 runs (235 atoms): 89 to 338 s each on 16 vCPUs (AMD EPYC, Intel Xeon).", "sketches of the reaction's routes from a model of springs: 3 s on 2 vCPUs (Intel Xeon).", "searches for saddles and their ends with a learned potential, and not DFT (235 atoms): 7 s on one shared H100.", "r²SCAN single point in our DFT code, 3 runs (235 atoms): 68 to 82 s each on 16 vCPUs (AMD EPYC).", "r²SCAN relaxation of a reaction's end in our DFT code, 6 runs (235 atoms): 107 to 486 s each on 16 vCPUs (AMD EPYC, AMD EPYC 9755, Intel Xeon 6975P-C).", "r²SCAN elastic band in our DFT code, 3 runs (235 atoms): 2,080 to 3,288 s each on 16 vCPUs (AMD EPYC, AMD EPYC 9755).", "HSE06 single point with a search for lower states in our DFT code (235 atoms): 1,148 s on 32 vCPUs (AMD EPYC 9755).", "HSE06 single point with a search for lower states in our DFT code, 3 runs (235 atoms): 29 to 34 s each on one H100.", "HISS single point with a search for lower states in our DFT code, 4 runs (235 atoms): 44 to 48 s each on one H100.", "r²SCAN displacements of hydrogen in our DFT code, 3 runs (235 atoms): 298 to 685 s each on 16 vCPUs (AMD EPYC, Intel Xeon)."]}